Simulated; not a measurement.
{"material": "amorphous SiO₂/largely crystalline HfO₂ with an oxide layer of 50% P and 50% V, at 10.9×10¹⁴ cations/cm²", "family": "thinner and thicker dipole layers between amorphous silica and largely crystalline hafnia", "design": {"dopant": "P", "codopant": "V", "share": 50, "cations": 12}, "added_cations_1e14_per_cm2": {"P": 5.44, "V": 5.44}, "method": "Learned potentials made this structure. NEP89 quenched the two films, and PET-MAD relaxed them, and then, with every mass set to 25 u, melted the middle of the stack at 5000 K, held it at 3200 K for 4.5 ps, cooled it to 1400 K in 9 ps and then to 100 K, and relaxed it. r²SCAN at 500 eV (PAW, Γ point, dipole correction) then relaxed it for up to 12 steps, towards 0.12 eV/Å. Atoms tagged 0 stayed where the potentials put them, and those tagged 2 moved as one body. The undoped stacks' and crystalline oxides' values were calculated beforehand in the DFT code, with the same PAW files. A threshold shift is the vacuum step of a blank, which is the same stack with a layer of HfO₂, less this stack's. In trials with P alone, at eight cations a cell, no chain of bonds joined the silica to the hafnia in 3 of 16 cells. The shift of such a cell is that of two separate faces with the oxide between them, and not of a bonded gate stack. The blank's layer has as many cations as this one. What HSE06 adds to the blank is taken from a blank with eight. No cell was tested for whether bonds still join the silica to the hafnia.", "check_against_measurements": "At this dose the method failed its check. With La, Al and Y, mean shifts from the blank were 0.37 V off, where predicting no shift gives 0.29, though the three came out in the measured order. From the stack with no layer, which wasn't the check's zero, they were 0.20 V off. The measured values were interpolated or scaled from other doses, and the other elements and quantities are unchecked at this one. No measured shift was compared for P. No measured shift was compared for V.", "limits": "There is no silicon channel, gate metal or fixed charge, and the layer was put at the interface by hand. The potentials have no explicit long-range electrostatics. PET-MAD's energies favour large dipoles more than r²SCAN's do, so it probably exaggerates differences between layers. The slab's free faces can set its gap. The melt's height is fixed by an assumed volume for each oxide, which the added thickness mostly repeats.", "note": "This is one small glass. Its step scatters from glass to glass by 0.6 to 1.2 V, depending on the layer, so only the mean of many is a prediction. A state's shares are as the DFT code divides it among the atoms, and another division would give other shares.", "zero_of_the_shifts": "The blank only adds HfO₂ to HfO₂, which should shift nothing, yet its vacuum step lies 0.41 ± 0.05 V from that of the stack with no layer, for an unknown cause. So the zero of these shifts is unsure by about that much, and those from the blank were mostly more negative than the measured ones.", "r2SCAN": {"vacuum_step_hafnia_less_silica_eV": -1.517, "slab_gap_eV": 2.513, "highest_filled_state_shares": {"Si": 0.0, "O": 0.96, "Hf": 0.02, "P": 0.0, "V": 0.02}, "lowest_empty_state_shares": {"Si": 0.0, "O": 0.22, "Hf": 0.02, "P": 0.0, "V": 0.75}, "threshold_shift_V": -0.28, "largest_force_left_eV_per_angstrom": 0.101, "dopants": {"P": {"effective_coordination_number": 3.97, "oxygen_bond_angstrom": 1.534, "share_of_its_oxygens_on_Si": 0.04, "share_of_its_oxygens_on_Hf": 0.78}, "V": {"effective_coordination_number": 3.57, "oxygen_bond_angstrom": 1.702, "share_of_its_oxygens_on_Si": 0.14, "share_of_its_oxygens_on_Hf": 0.41}}, "Si_O_Si_bridges": 46, "oxygens_on_one_Si": 4, "O_O_bonds": 0}, "structure_from_the_learned_potentials": {"cell_angstrom": [10.5, 10.5, 33.0], "elements": "Si O Si O O O O Si Si Si O Si Si O O O O O Si O O O Si Si O O Si O O Si Si O Si O O O O O Si O O Si O O O O O Si Si O O O O Si Si O O O O O O Si Si O O O O Si O Si O O O Hf Hf O Hf Hf O Hf Hf O O O O O O O O O Hf Hf Hf O O O O O O O Hf Hf Hf Hf O O O O Hf O O O Hf O O Hf O O O O O Hf O O O O O Hf O O O O Hf O Hf Hf Hf Hf O O O O O Hf O O O P V P O P O O O V V O O O O O O P O O P O O O O O V O O O P O O V O O O O V O", "tags": "111110010000110110011101010101100001001110000101001011000001110010111011222111211211211111222111121211121212111112122212112122121112111112111221111111111111111111111111111111111111111111", "positions_angstrom": [[5.878, 7.013, 9.5], [9.502, 9.517, 13.006], [0.906, 3.864, 10.934], [3.354, 0.707, 12.147], [7.522, 8.181, 12.388], [4.228, 0.771, 6.412], [3.615, 0.023, 8.766], [0.673, 6.763, 10.411], [8.544, 1.323, 6.527], [1.654, 8.799, 7.032], [7.317, 7.693, 6.509], [6.32, 3.353, 6.564], [8.414, 5.397, 13.972], [7.395, 3.149, 10.498], [10.498, 6.438, 8.953], [4.854, 6.024, 10.384], [9.25, 6.696, 13.465], [3.289, 8.769, 6.863], [4.272, 9.977, 7.381], [6.232, 8.352, 10.323], [10.009, 3.778, 17.699], [7.0, 3.765, 16.957], [1.027, 1.058, 6.243], [6.414, 2.162, 9.621], [3.034, 5.487, 8.428], [7.046, 0.663, 9.751], [7.544, 6.204, 7.151], [10.134, 7.719, 11.229], [8.376, 9.32, 8.392], [4.895, 1.201, 11.969], [8.455, 3.106, 11.738], [3.107, 3.1, 7.538], [0.102, 6.146, 7.373], [7.594, 2.522, 5.979], [7.888, 10.376, 6.112], [8.558, 1.623, 12.456], [9.104, 5.886, 6.844], [1.35, 9.315, 8.573], [1.923, 1.375, 11.836], [9.502, 0.064, 10.574], [9.916, 3.291, 11.082], [2.081, 4.222, 8.073], [1.308, 1.248, 7.848], [0.946, 4.78, 7.066], [2.177, 1.953, 5.465], [1.942, 3.005, 11.854], [8.712, 1.345, 8.172], [6.137, 8.822, 11.865], [7.343, 9.203, 7.112], [6.665, 4.953, 6.571], [5.095, 2.222, 13.234], [1.139, 9.95, 5.985], [5.885, 10.41, 12.075], [3.552, 6.567, 9.473], [8.544, 0.18, 9.296], [5.803, 9.532, 7.504], [6.145, 2.661, 8.042], [0.892, 7.412, 6.723], [7.179, 6.339, 8.73], [8.134, 4.332, 12.768], [1.363, 3.694, 9.406], [9.642, 0.417, 12.193], [2.012, 0.276, 8.96], [4.918, 3.121, 5.727], [2.256, 7.235, 10.213], [10.025, 1.533, 5.883], [1.607, 0.874, 10.343], [9.134, 8.01, 12.512], [5.073, 2.001, 10.555], [3.613, 2.255, 6.238], [4.589, 7.491, 8.59], [3.173, 6.972, 14.55], [2.132, 9.568, 25.686], [9.138, 7.896, 26.817], [0.399, 5.46, 25.208], [0.399, 3.519, 23.987], [9.114, 2.539, 24.626], [0.095, 3.588, 21.775], [9.148, 4.47, 25.714], [5.088, 3.906, 17.504], [5.552, 7.606, 22.937], [7.389, 6.651, 26.944], [3.885, 3.479, 24.23], [0.64, 8.804, 23.179], [5.636, 1.504, 26.391], [3.922, 6.273, 23.26], [8.807, 9.618, 22.924], [2.184, 3.837, 22.035], [1.152, 4.998, 15.222], [7.516, 1.063, 24.391], [3.879, 0.169, 26.224], [7.38, 0.168, 26.235], [5.636, 7.905, 26.81], [6.067, 9.532, 22.563], [2.016, 1.036, 22.76], [0.547, 2.518, 20.235], [3.643, 8.86, 22.908], [3.891, 9.091, 27.527], [9.364, 7.199, 21.17], [9.139, 1.5, 26.407], [0.185, 0.152, 22.374], [2.738, 0.545, 16.334], [4.065, 0.383, 22.328], [3.899, 5.463, 25.207], [4.652, 4.204, 21.474], [2.138, 1.504, 26.389], [7.395, 6.652, 23.342], [2.127, 6.997, 25.01], [6.64, 7.256, 18.994], [3.914, 0.964, 24.384], [9.359, 2.015, 22.532], [8.686, 4.775, 21.65], [2.179, 2.415, 24.484], [5.649, 4.477, 25.704], [0.101, 5.149, 20.25], [0.378, 0.166, 26.234], [5.629, 6.996, 25.004], [3.888, 6.649, 26.947], [7.759, 1.338, 18.443], [0.384, 9.086, 27.535], [5.7, 1.652, 22.722], [7.409, 0.5, 22.303], [7.378, 9.089, 27.535], [2.885, 4.385, 17.15], [2.148, 4.474, 25.705], [0.389, 6.645, 26.954], [7.389, 3.615, 24.11], [7.404, 5.461, 25.206], [0.199, 0.96, 24.415], [2.55, 8.736, 18.908], [1.421, 9.607, 16.398], [5.638, 9.569, 25.675], [6.414, 4.8, 20.813], [0.387, 6.17, 23.267], [1.259, 3.304, 18.513], [9.319, 7.69, 23.131], [5.656, 2.556, 24.592], [2.135, 7.9, 26.815], [5.422, 2.304, 18.752], [3.64, 1.981, 21.06], [1.038, 9.682, 20.68], [9.142, 6.993, 25.009], [9.132, 9.564, 25.689], [2.201, 7.461, 22.992], [6.949, 5.947, 14.58], [2.579, 1.742, 14.619], [3.563, 4.325, 14.498], [6.234, 6.517, 15.829], [2.518, 5.476, 15.792], [3.341, 3.461, 21.057], [0.385, 7.836, 18.987], [9.26, 5.792, 20.592], [1.807, 1.757, 17.538], [0.858, 5.425, 11.318], [9.07, 4.681, 15.228], [0.777, 8.142, 17.121], [3.964, 2.713, 14.537], [5.687, 5.203, 19.027], [1.95, 7.355, 20.937], [5.645, 7.883, 15.378], [9.095, 0.244, 20.77], [5.079, 5.619, 16.253], [4.96, 8.298, 18.728], [3.978, 9.432, 19.012], [9.984, 7.727, 16.336], [6.481, 0.653, 20.397], [1.41, 8.398, 19.975], [0.624, 0.886, 12.645], [6.073, 6.853, 21.05], [4.561, 2.359, 16.114], [1.971, 6.914, 16.806], [7.247, 3.01, 20.281], [4.234, 8.211, 14.314], [9.94, 10.198, 18.235], [2.96, 3.912, 19.64], [4.895, 8.134, 12.678], [6.686, 1.837, 19.454], [3.706, 9.687, 14.85], [4.07, 9.966, 20.403], [8.716, 3.504, 16.524], [8.16, 5.821, 19.516], [8.902, 2.075, 15.885], [7.777, 8.832, 19.126], [4.003, 10.394, 17.841], [8.654, 10.354, 19.142], [7.118, 6.833, 17.022]]}, "structure_after_r2SCAN": {"cell_angstrom": [10.5, 10.5, 33.0], "elements": "Si O Si O O O O Si Si Si O Si Si O O O O O Si O O O Si Si O O Si O O Si Si O Si O O O O O Si O O Si O O O O O Si Si O O O O Si Si O O O O O O Si Si O O O O Si O Si O O O Hf Hf O Hf Hf O Hf Hf O O O O O O O O O Hf Hf Hf O O O O O O O Hf Hf Hf Hf O O O O Hf O O O Hf O O Hf O O O O O Hf O O O O O Hf O O O O Hf O Hf Hf Hf Hf O O O O O Hf O O O P V P O P O O O V V O O O O O O P O O P O O O O O V O O O P O O V O O O O V O", "tags": "111110010000110110011101010101100001001110000101001011000001110010111011222111211211211111222111121211121212111112122212112122121112111112111221111111111111111111111111111111111111111111", "positions_angstrom": [[5.88, 6.998, 9.491], [9.594, 9.52, 13.021], [0.923, 3.84, 10.916], [3.41, 0.757, 12.183], [7.649, 8.209, 12.295], [4.228, 0.771, 6.412], [3.615, 0.023, 8.766], [0.701, 6.745, 10.4], [8.544, 1.323, 6.527], [1.654, 8.799, 7.032], [7.317, 7.693, 6.509], [6.32, 3.353, 6.564], [8.636, 5.329, 13.93], [7.419, 3.132, 10.492], [10.498, 6.438, 8.953], [4.877, 6.004, 10.382], [9.352, 6.709, 13.458], [3.289, 8.769, 6.863], [4.272, 9.977, 7.381], [6.265, 8.346, 10.274], [10.516, 3.498, 17.543], [7.468, 3.625, 16.923], [1.027, 1.058, 6.243], [6.428, 2.16, 9.612], [3.034, 5.487, 8.428], [7.051, 0.658, 9.75], [7.544, 6.204, 7.151], [10.222, 7.744, 11.221], [8.376, 9.32, 8.392], [4.958, 1.187, 11.951], [8.516, 3.064, 11.698], [3.107, 3.1, 7.538], [0.102, 6.146, 7.373], [7.594, 2.522, 5.979], [7.888, 10.376, 6.112], [8.595, 1.599, 12.448], [9.104, 5.886, 6.844], [1.35, 9.315, 8.573], [1.975, 1.397, 11.838], [9.516, 0.058, 10.57], [9.963, 3.19, 11.003], [2.081, 4.222, 8.073], [1.308, 1.248, 7.848], [0.946, 4.78, 7.066], [2.177, 1.953, 5.465], [1.976, 3.024, 11.851], [8.712, 1.345, 8.172], [6.242, 8.808, 11.811], [7.343, 9.203, 7.112], [6.665, 4.953, 6.571], [5.322, 2.195, 13.189], [1.139, 9.95, 5.985], [5.914, 10.372, 12.034], [3.573, 6.543, 9.479], [8.544, 0.18, 9.296], [5.803, 9.532, 7.504], [6.145, 2.661, 8.042], [0.892, 7.412, 6.723], [7.179, 6.339, 8.73], [8.294, 4.319, 12.705], [1.391, 3.675, 9.399], [9.701, 0.413, 12.19], [2.012, 0.276, 8.96], [4.918, 3.121, 5.727], [2.282, 7.206, 10.226], [10.025, 1.533, 5.883], [1.654, 0.877, 10.354], [9.239, 8.021, 12.502], [5.084, 1.991, 10.534], [3.613, 2.255, 6.238], [4.591, 7.476, 8.586], [3.472, 6.968, 14.584], [3.028, 9.262, 25.576], [10.034, 7.59, 26.707], [1.294, 5.154, 25.098], [1.311, 3.231, 23.884], [10.009, 2.241, 24.526], [0.963, 3.382, 21.692], [10.043, 4.164, 25.604], [5.547, 3.74, 17.635], [6.408, 7.358, 22.854], [8.284, 6.345, 26.835], [4.77, 3.188, 24.109], [1.522, 8.516, 23.093], [6.532, 1.198, 26.281], [4.809, 5.998, 23.155], [9.69, 9.342, 22.804], [3.058, 3.687, 21.76], [1.487, 5.015, 15.204], [8.4, 0.771, 24.286], [4.775, -0.137, 26.114], [8.276, -0.138, 26.125], [6.531, 7.599, 26.7], [6.931, 9.282, 22.461], [2.895, 0.794, 22.664], [1.329, 2.333, 20.155], [4.516, 8.584, 22.794], [4.786, 8.785, 27.417], [10.243, 6.934, 21.071], [10.034, 1.194, 26.297], [1.063, -0.114, 22.292], [3.327, 0.485, 16.322], [4.937, 0.144, 22.202], [4.794, 5.157, 25.097], [5.534, 3.96, 21.335], [3.033, 1.198, 26.279], [8.274, 6.333, 23.214], [3.023, 6.691, 24.9], [7.354, 7.059, 18.915], [4.806, 0.671, 24.283], [10.252, 1.753, 22.442], [9.581, 4.527, 21.479], [3.076, 2.115, 24.406], [6.544, 4.171, 25.594], [0.931, 4.929, 19.99], [1.273, -0.14, 26.124], [6.525, 6.69, 24.894], [4.784, 6.343, 26.838], [8.536, 1.096, 18.339], [1.28, 8.78, 27.425], [6.58, 1.399, 22.624], [8.277, 0.23, 22.202], [8.274, 8.783, 27.425], [3.207, 4.301, 17.14], [3.043, 4.168, 25.595], [1.284, 6.339, 26.844], [8.283, 3.32, 24.002], [8.299, 5.155, 25.096], [1.093, 0.672, 24.32], [3.314, 8.512, 18.8], [2.02, 9.523, 16.285], [6.533, 9.263, 25.565], [7.294, 4.604, 20.742], [1.27, 5.852, 23.139], [1.798, 3.236, 18.383], [10.203, 7.409, 23.026], [6.544, 2.26, 24.496], [3.03, 7.594, 26.705], [6.185, 2.054, 18.668], [4.508, 1.749, 20.971], [1.892, 9.458, 20.618], [10.037, 6.687, 24.899], [10.028, 9.258, 25.579], [3.086, 7.178, 22.879], [7.151, 5.736, 14.569], [2.957, 1.763, 14.691], [3.955, 4.346, 14.526], [6.58, 6.363, 15.857], [2.849, 5.461, 15.815], [4.237, 3.225, 20.867], [1.109, 7.659, 18.975], [10.111, 5.566, 20.416], [2.35, 1.607, 17.549], [0.822, 5.397, 11.302], [9.401, 4.61, 15.123], [1.232, 8.198, 17.104], [4.329, 2.732, 14.571], [6.468, 5.036, 19.011], [2.772, 7.113, 20.83], [5.985, 7.723, 15.397], [9.912, 0.003, 20.641], [5.466, 5.497, 16.427], [5.734, 8.162, 18.581], [4.714, 9.257, 18.886], [10.43, 7.785, 16.33], [7.3, 0.448, 20.316], [2.21, 8.168, 19.891], [0.678, 0.902, 12.645], [6.889, 6.67, 20.968], [4.982, 2.318, 16.134], [2.374, 6.863, 16.828], [8.044, 2.815, 20.132], [4.596, 8.138, 14.335], [10.717, 9.876, 18.109], [3.948, 3.593, 19.387], [5.096, 8.017, 12.665], [7.464, 1.623, 19.349], [4.235, 9.697, 14.786], [4.847, 9.745, 20.294], [9.141, 3.368, 16.402], [8.959, 5.647, 19.403], [9.226, 1.98, 15.66], [8.54, 8.624, 19.066], [4.662, 10.259, 17.756], [9.425, 10.12, 19.037], [7.624, 6.68, 16.912]]}, "run_times": ["melt and quench of 2 cells with the learned potential PET-MAD, 64 runs (186 atoms): 2,482 to 6,458 s each on 4 vCPUs (AMD EPYC, Intel Xeon).", "r²SCAN relaxation, 127 runs (186 atoms): 178 to 1,046 s each on 16 vCPUs (AMD EPYC, Intel Xeon).", "HSE06 single point, 4 runs (186 atoms): 775 to 1,343 s each on 16 vCPUs (AMD EPYC, Intel Xeon)."]}